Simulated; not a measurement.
{"material": "GaN with Gd on 8.33% of the cation sites, as a (0001) film at +3% biaxial strain", "series": ["GaN with 4 X on cation sites, in a cell of 48 formula units, as a film at +3% strain: the element X changes", "GaN with 4 Gd on cation sites, in a cell of 48 formula units, as a film: the strain changes", "GaN with n Gd on cation sites, in a cell of 48 formula units, as a film at +3% strain: the number n changes"], "method": "Plane-wave PAW DFT in our DFT code, with static nuclei, in a neutral periodic cell of 48 formula units, Ga44Gd4N48. Structures were searched with the learned potential PET-MAD, which also proposed the steps, and relaxed on r²SCAN+rVV10's forces at the k-point (¼, ¼, ¼). Values in r²SCAN, PBEsol and LDA are each relaxed again in that functional, on its own lattice, and HSE06's are single points on the r²SCAN+rVV10 structures. Energies, gaps and charges are taken on four k-points that include Γ, after a search for lower electronic states, which also tries spin in the main method, and in the others if the gap is narrow. A gap is between the last filled and the first empty level there, a defect's included. The smooth cutoff is centred at 570 eV, or 510 eV in HSE06. The film is a bulk cell with no surfaces, whose plane is held at this strain from the same composition's stress-free wurtzite phase (positive is tensile). Its height is free. The cations are in one fixed quasi-random arrangement. The 4f shell of Gd is held in the core. Coordinations are Hoppe's effective ones, with their weighted bond lengths. The layered structure is the wurtzite's own cell, relaxed with each column's mean buckling held at zero, so it needn't be a minimum. Two cells' levels are lined up by the mean electrostatic potential at their N atoms. There is no vibrational, surface or interface energy.", "known_errors": ["The checks against measurements give mean differences, for r²SCAN+rVV10 unless another method is named. Our marks were set beforehand. A value's is in brackets, and changes between compositions or stresses have to be within 50% of their size, with 80% going the right way.", "The lattice constant a, against AlScN and GaScN films: 0.8% off on 13 values (mark 1%); the changes are 31% off; 9 of 9 go the right way. This met our marks.", "The ratio c/a, against AlScN, AlBN, GaScN and ZnMgO films: 0.9% off on 20 values (mark 1.5%); the changes are 33% off; 12 of 12 go the right way. This met our marks.", "The HSE06 gap, against AlScN, AlBN, AlYN and ZnMgO films: 12% off on 13 values (mark 10%); the changes are 39% off; 7 of 8 go the right way. This missed our marks.", "The dopant's share past which rock salt is lower than wurtzite, against where it first appears in films: 33% off on 4 values (mark 25%). This missed our marks. It's 49% against 35 to 40% in AlScN, 37% against 58% in ZnMgO, and 19% against 30% in AlCrN.", "Other dopants weren't checked, nor the effects of vacancies or strain.", "VASP's r²SCAN+rVV10 differs by 1% on 7 energies (of 339 meV per formula unit on average).", "In undoped crystals, on 33 energies (of 350 meV per formula unit on average), the differences from the RPA are 3% for r²SCAN+rVV10, 5% for r²SCAN, 9% for PBEsol, 6% for LDA and 4% for HSE06.", "A doped cell's stress-free phases are searched twice, the second time harder. So a lower form may remain.", "Another quasi-random arrangement of the dopants changed 36 energies between phases by 5% on average, and 27 meV per formula unit at most."], "energy_over_the_wurtzite_phase_meV_per_formula_unit": {"layered hexagonal (held flat)": {"r²SCAN+rVV10": 380.5, "r²SCAN": 383.8, "PBEsol": 358.2, "LDA": 373.4, "HSE06": 389.9, "methods_agree_on_the_sign": "yes"}}, "lowest_of_these": {"r²SCAN+rVV10": "wurtzite", "r²SCAN": "wurtzite", "PBEsol": "wurtzite", "LDA": "wurtzite", "HSE06": "wurtzite"}, "changes": {"from": "GaN with Gd on 8.33% of the cation sites, as a (0001) film at 0% biaxial strain", "the layered hexagonal (held flat) phase's energy over the wurtzite phase's, in meV per formula unit": {"r²SCAN+rVV10": -132.8, "r²SCAN": -119.8, "PBEsol": -127.5, "LDA": -137.8, "HSE06": -121.3, "methods_agree_on_the_sign": "yes"}, "the wurtzite phase's gap, in eV": {"r²SCAN+rVV10": -0.4, "r²SCAN": -0.41, "PBEsol": -0.37, "LDA": -0.37, "HSE06": -0.45, "methods_agree_on_the_sign": "yes"}, "the wurtzite phase's last filled and first empty levels, in eV": {"HSE06": [0.2, -0.25]}}, "phases": {"wurtzite": {"search": "PET-MAD relaxed 17 starts, of which 17 kept this phase, and r²SCAN+rVV10 refined 1.", "r²SCAN+rVV10": {"a_A": 3.332, "c_A": 5.122, "c_over_a": 1.537, "mean_u": 0.3878, "least_and_most_buckling_of_a_column_A": [0.41, 0.62], "volume_per_cation_site_A3": 24.62, "by_element": {"Ga": {"coordination": 4.0, "bond_A": 1.98, "bader_charge_e": 1.64}, "Gd": {"coordination": 4.1, "bond_A": 2.269, "bader_charge_e": 1.93}, "N": {"coordination": 3.8, "bond_A": 1.989, "bader_charge_e": -1.66}}, "mean_stress_in_the_plane_GPa": 10.4}, "r²SCAN": {"a_A": 3.34, "c_A": 5.136}, "PBEsol": {"a_A": 3.336, "c_A": 5.128}, "LDA": {"a_A": 3.305, "c_A": 5.082}, "gap_eV": {"r²SCAN+rVV10": 1.89, "r²SCAN": 1.88, "PBEsol": 1.46, "LDA": 1.67, "HSE06": 2.73}}, "layered hexagonal (held flat)": {"r²SCAN+rVV10": {"a_A": 3.332, "c_A": 4.817, "c_over_a": 1.446, "mean_u": 0.5, "least_and_most_buckling_of_a_column_A": [0.0, 0.0], "volume_per_cation_site_A3": 23.16, "by_element": {"Ga": {"coordination": 3.4, "bond_A": 1.923, "bader_charge_e": 1.69}, "Gd": {"coordination": 4.4, "bond_A": 2.24, "bader_charge_e": 1.9}, "N": {"coordination": 3.2, "bond_A": 1.93, "bader_charge_e": -1.7}}, "mean_stress_in_the_plane_GPa": -3.8}, "r²SCAN": {"a_A": 3.34, "c_A": 4.857}, "PBEsol": {"a_A": 3.336, "c_A": 4.817}, "LDA": {"a_A": 3.305, "c_A": 4.769}, "gap_eV": {"r²SCAN+rVV10": 1.8, "r²SCAN": 1.77, "PBEsol": 1.35, "LDA": 1.61, "HSE06": 2.6}, "last_filled_and_first_empty_levels'_shifts_from_the_wurtzite_phase_eV": {"HSE06": [0.39, 0.27]}}}, "r²SCAN+rVV10_structure_of_the_wurtzite_phase": {"cell_A": [[9.996, 0.0, 0.0], [0.0, 11.542, 0.0], [0.0, 0.0, 10.244]], "fractional_positions": {"Ga": "0.9993 0.0025 0.0002; 0.1650 0.2505 0.9986; 0.0012 0.1664 0.2517; 0.1547 0.4135 0.2469; 0.9929 0.9995 0.5020; 0.1593 0.2524 0.5020; 0.9998 0.1673 0.7502; 0.1629 0.4199 0.7537; 0.9984 0.5006 0.0005; 0.1643 0.7496 0.0000; 0.0033 0.6677 0.2519; 0.1566 0.9153 0.2468; 0.9923 0.4976 0.5019; 0.1573 0.7546 0.5024; 0.0002 0.6657 0.7501; 0.1630 0.9166 0.7563; 0.3319 0.0005 0.0050; 0.5004 0.2467 0.0045; 0.3294 0.1740 0.2481; 0.5093 0.4051 0.2527; 0.5073 0.2432 0.4978; 0.3311 0.1594 0.7541; 0.3318 0.5012 0.0111; 0.4935 0.7540 0.9947; 0.3277 0.6831 0.2492; 0.5035 0.9203 0.2467; 0.5074 0.7540 0.5066; 0.3264 0.6701 0.7518; 0.5004 0.9173 0.7545; 0.6689 0.0002 0.0000; 0.8346 0.2483 0.0007; 0.6706 0.1628 0.2504; 0.8363 0.4087 0.2516; 0.6754 0.9970 0.5008; 0.8338 0.2483 0.5010; 0.6690 0.1584 0.7505; 0.8399 0.4162 0.7522; 0.6686 0.4922 0.0014; 0.8418 0.7546 0.9983; 0.8397 0.9210 0.2510; 0.6800 0.5003 0.5041; 0.8346 0.7504 0.5047; 0.6734 0.6703 0.7551; 0.8363 0.9174 0.7514", "Gd": "0.3324 0.9993 0.4859; 0.5000 0.4129 0.7412; 0.3276 0.5052 0.4715; 0.6668 0.6679 0.2366", "N": "0.0000 0.0053 0.1902; 0.1632 0.2509 0.1887; 0.9981 0.1635 0.4439; 0.1376 0.4071 0.4348; 0.0001 0.0019 0.6943; 0.1672 0.2507 0.6953; 0.0000 0.1671 0.9413; 0.1661 0.4178 0.9474; 0.9953 0.5017 0.1909; 0.1621 0.7509 0.1897; 0.9977 0.6627 0.4444; 0.1392 0.9097 0.4351; 0.0000 0.4997 0.6940; 0.1620 0.7537 0.6945; 0.0008 0.6655 0.9407; 0.1648 0.9168 0.9483; 0.3296 0.0035 0.2029; 0.5016 0.2428 0.1946; 0.3306 0.1919 0.4360; 0.5250 0.4071 0.4495; 0.3295 0.9946 0.7070; 0.5001 0.2218 0.6867; 0.3322 0.1666 0.9466; 0.4960 0.4151 0.9612; 0.3330 0.5020 0.2097; 0.4793 0.7644 0.1815; 0.3325 0.7000 0.4386; 0.5266 0.9093 0.4356; 0.3131 0.5112 0.6928; 0.5006 0.7499 0.6998; 0.3302 0.6664 0.9443; 0.5002 0.9204 0.9450; 0.6708 0.9993 0.1903; 0.8364 0.2453 0.1925; 0.6721 0.1611 0.4413; 0.8344 0.4127 0.4426; 0.6701 0.9948 0.6935; 0.8324 0.2491 0.6931; 0.6675 0.1663 0.9429; 0.8353 0.4137 0.9429; 0.6710 0.4768 0.1896; 0.8566 0.7629 0.1870; 0.6692 0.6652 0.4572; 0.8348 0.9145 0.4428; 0.6898 0.5102 0.6944; 0.8375 0.7533 0.6967; 0.6680 0.6668 0.9532; 0.8348 0.9190 0.9417"}}, "run_times": ["one phase's search with PET-MAD, and its r²SCAN+rVV10 relaxations in our DFT code (96 atoms): 164 s on 4 vCPUs (AMD EPYC).", "one phase's search with PET-MAD, and its r²SCAN+rVV10 relaxations in our DFT code (96 atoms): 156 s on 8 vCPUs (AMD EPYC).", "one phase's r²SCAN+rVV10 relaxations in our DFT code as a clamped film, with starts and steps from PET-MAD (96 atoms): 129 s on 8 vCPUs (AMD EPYC).", "one route's r²SCAN+rVV10 relaxations and elastic bands in our DFT code, with starts and steps from PET-MAD (96 atoms): 842 s on 8 vCPUs (AMD EPYC).", "r²SCAN+rVV10 single points in our DFT code, with a search for lower electronic states and Bader charges (96 atoms): 477 s on 8 vCPUs (AMD EPYC).", "the phases, bands and saddle relaxed again in r²SCAN, in our DFT code, with steps from PET-MAD (96 atoms): 520 s on 8 vCPUs (AMD EPYC).", "r²SCAN single points in our DFT code, with a search for lower electronic states (96 atoms): 240 s on 8 vCPUs (AMD EPYC).", "the phases, bands and saddle relaxed again in PBEsol, in our DFT code, with steps from PET-MAD (96 atoms): 465 s on 8 vCPUs (AMD EPYC).", "PBEsol single points in our DFT code, with a search for lower electronic states (96 atoms): 258 s on 8 vCPUs (AMD EPYC).", "the phases, bands and saddle relaxed again in LDA, in our DFT code, with steps from PET-MAD (96 atoms): 580 s on 8 vCPUs (Intel Xeon).", "LDA single points in our DFT code, with a search for lower electronic states (96 atoms): 237 s on 8 vCPUs (Intel Xeon).", "HSE06 single points in our DFT code, with a search for lower electronic states (96 atoms): 32 s on one H100."]}